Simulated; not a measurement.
{"formula": "Ti2Ru3Ga", "space_group": "P4/mmm", "property": "orbital make-up of the electronic states", "method": {"name": "r²SCAN, with Löwdin's projections of the states", "program": "our DFT code", "known_error": "In our tests on 61 crystals, our DFT code and VASP agreed within 0.05 eV on a centre and 1 point on a share nine times in ten, but another choice of orbitals often changes a share by 10 to 60% of itself, and typically moves a centre by 0.1 eV, or by 0.3 for an early metal's d and 0.7 for a metal's p."}, "notes": ["Our DFT code projects the states on free atoms' orbitals, made orthogonal by Löwdin's method, and our own script averages over energy, so counts and shares are approximate.", "A shell's centre is the mean energy of the middle 80% of its filled states, over all its element's atoms, and its marks are the means around their 10% and 90% points. Its count includes its share of the bonds, so a formally empty shell has one too.", "Energies are from the Fermi level, and states are counted down to −12 eV, or −17 for Ti 3d, Ga 4s and Ga 4p. A shell may have gaps between its marks, so its centre is a mean and needn't be a level. Weight in a distant band can pull a mark far out, and the centre too.", "Densities of states are of both spins, and are converged to about 5%, except beside narrow peaks and in dips. Those at the Fermi level are averaged over about 0.1 eV, so beside a steep edge they take in its tail.", "The rest of the states lies in shells that aren't named, such as most elements' outer s, or in no orbital, as between the atoms. Most metals' empty p shells aren't projected on, so their neighbours' counts and shares take in part of that weight."], "values": {"filled_shells": {"Ti 3d": {"electrons_per_atom": 2.7, "centre_eV": -2.31, "lower_mark_eV": -4.1, "upper_mark_eV": -0.6}, "Ru 4d": {"electrons_per_atom": 7.4, "centre_eV": -2.37, "lower_mark_eV": -4.2, "upper_mark_eV": -0.7}, "Ga 4s": {"electrons_per_atom": 1.0, "centre_eV": -7.28, "lower_mark_eV": -9.3, "upper_mark_eV": -2.9}, "Ga 4p": {"electrons_per_atom": 2.2, "centre_eV": -3.67, "lower_mark_eV": -7.0, "upper_mark_eV": -0.9}}, "states_at_the_fermi_level_per_eV_per_atom": 0.41, "mean_states_per_eV_per_atom_in_ranges_from_the_fermi_level": {"−1.5 to 0 eV": 1.0, "−0.3 to 0 eV": 0.5, "0 to 0.3 eV": 0.29, "0 to 1.5 eV": 0.36}, "shares_at_the_fermi_level_percent": {"Ru 4d": 37, "Ti 3d": 33, "Ga 4p": 10, "Ga 4s": 1, "the rest": 20}, "states_at_the_fermi_level_per_eV_per_atom_of_its_element": {"Ti 3d": 0.4, "Ru 4d": 0.3, "Ga 4s": 0.02, "Ga 4p": 0.24}}, "structure": {"cell": {"a": 3.06, "c": 9.027}, "sites": [["Ti", "2g", 0, 0, 0.1721], ["Ru", "1c", 0.5, 0.5, 0], ["Ru", "2h", 0.5, 0.5, 0.3353], ["Ga", "1b", 0, 0, 0.5]], "relaxed_in": "r²SCAN", "starting_structure": "a calculated one from the Alexandria database"}, "ground_state": {"method": "r²SCAN", "program": "our DFT code", "energy_above_hull_meV_per_atom": 22, "magnetic_order": "none"}, "notes_on_the_results": {"notes": ["Within 1.5 eV of the Fermi level the density of states, per eV and atom and averaged over about 0.1 eV, is highest (1.70) at the upper end of that range. Within 1.5 eV of the Fermi level it is lowest (0.089) at +0.55 eV.", "The remaining notes are on the crystal's structure and ground state.", "The crystal lies 22 meV per atom above another structure of this formula, one built by analogy with a form of Ti₂Co₃Ga, in space group P-3m1."]}, "run_times": {"this_property": ["Our DFT code, r²SCAN single point with density of states (6 atoms, 576 k-points, 3,528-point k-mesh for the density of states): 35 s on 4 vCPUs (Intel Xeon)."]}}